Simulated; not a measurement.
{"formula": "Ba2Zn2As2O", "space_group": "C2/m", "property": "band gap under pressure", "method": {"name": "r²SCAN, from cells of slightly less and more volume with the shape and atoms relaxed, at 0 K", "program": "dft", "known_error": "In our tests of r²SCAN on nine mostly stiff crystals without moments, the gap's dE/d ln V was on average 1.0 eV from the measured one and its dE/dP 7 meV per GPa, though a soft crystal's error per GPa can be many times that."}, "notes": ["The remaining notes are on the crystal's structure and ground state.", "The gap of an oxide of Zn, Cd, In or tetravalent Sn in r²SCAN is often half the real one."], "caution": "Some of these results are doubtful; see the notes after them.", "structure": {"cell": {"a": 12.228, "b": 4.127, "c": 7.495, "beta": 122.56}, "sites": [["Ba", "4i", 0.4558, 0, 0.7148], ["Zn", "4i", 0.1906, 0, 0.081], ["As", "4i", 0.1907, 0, 0.7293], ["O", "2a", 0, 0, 0]], "relaxed_in": "r²SCAN", "starting_structure": "a calculated one, made by putting other elements into a structure from the Materials Project or the Crystallography Open Database and relaxing it with the learned potential PET-OMat"}, "values": {"gap_slope_with_pressure_meV_per_GPa": -10.7, "gap_slope_with_log_volume_eV": 0.59, "least_direct_gap_slope_with_log_volume_eV": 0.2, "hydrostatic_bulk_modulus_GPa": 55.3}, "ground_state": {"method": "r²SCAN", "program": "dft", "energy_above_hull_meV_per_atom": 0, "band_gap_eV": 1.11, "magnetic_order": "none"}, "notes_on_the_results": {"notes": ["With 2% less and more volume (steps of 0.02 in ln V), and the shape and atoms relaxed, the pressure changes by +1.16 and −1.05 GPa, which is a bulk modulus of 55.3 GPa. Each 1% of volume changes a by 0.28%, b by 0.25% and c by 0.45%, and the angles too.", "The r²SCAN gap changes by −13 meV when squeezed and by +10 meV when stretched, so dE/d ln V is 0.59 eV and dE/dP is −10.7 meV per GPa.", "The least direct gap changes by −4 meV when squeezed and by +4 meV when stretched, so its dE/d ln V is 0.20 eV and its dE/dP is −3.7 meV per GPa.", "A slope of under 1 eV in the volume is within the method's error, so even its sign is unsure."]}, "run_times": {"this_property": ["r²SCAN relaxation in a fixed cell, 7 runs (7 atoms, 240 k-points): from 7 s (1 step) to 16 s (4 steps) on 16 vCPUs (AMD EPYC), summing to 89 s.", "r²SCAN single point with band energies, 3 runs (7 atoms, 60 k-points): from 12 s (bands at 64 k-points) to 13 s (bands at 74 k-points) on 4 vCPUs (AMD EPYC), summing to 37 s.", "Together these used 26 vCPU-minutes."]}}